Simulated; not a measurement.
{"formula": "Co2Sn3", "space_group": "R-3c", "property": "Bader charges", "method": {"name": "r²SCAN, with Bader's analysis of the density", "program": "our DFT code", "known_error": "In our tests on over 100 crystals, our DFT code's and VASP's mean charges of an element differed by 0.01 e in the median, and by about 0.3 e at most, in perchlorates, where our DFT code's match a calculation with all the electrons."}, "notes": ["A Bader charge is not an oxidation state: in a salt it's usually smaller, and in an alloy it also counts how the atoms share the space.", "Our own script averages the atoms' charges, and gives any maximum of the density on a bond between two like atoms of a non-metal or metalloid to those atoms.", "Electrons between the atoms, as in an electride, count as an atom's unless the density has a maximum there.", "The values leave out spin–orbit coupling.", "The remaining notes are on the crystal's structure and ground state.", "r²SCAN puts the magnetic metals Cr, Fe and Co too low in energy beside many of their compounds, so one that has been made can seem unstable, most of all where that element is among its competing phases. r²SCAN puts grey tin, the reference for Sn, about 0.1 eV per atom too far below white tin, the metal (against the real difference in Mehl et al., arXiv:2010.07168). So a metal's formation energy can be about 0.1 eV too high for each Sn atom, as our fit to measured intermetallics also finds, with a wide scatter. That changes its energy above the hull only where elemental Sn is a competing phase.", "r²SCAN can give a metal moments that are too large, or that the real one lacks, and can choose the wrong order."], "caution": "The crystal's structure or ground state is in some doubt; see the notes after the results.", "structure": {"cell": {"a": 6.174, "c": 17.615}, "sites": [["Co", "12c", 0, 0, 0.1709], ["Sn", "18e", 0.3523, 0, 0.25]], "relaxed_in": "r²SCAN", "starting_structure": "a calculated one from the Open Quantum Materials Database"}, "values": {"mean_charges_e": {"Co": -0.41, "Sn": 0.27}, "mean_basin_volumes_Å3": {"Co": 14.6, "Sn": 22.6}}, "ground_state": {"method": "r²SCAN", "program": "our DFT code", "energy_above_hull_meV_per_atom": 152, "magnetic_order": "ferromagnetic"}, "notes_on_the_results": {"notes": ["The remaining notes are on the crystal's structure and ground state.", "Another structure of this formula, one from Alexandria in space group C2/c, lies 13 meV per atom below the crystal."]}, "run_times": {"this_property": ["Our DFT code, r²SCAN single point with Bader charges (10 atoms, 8×8×8 k-mesh, spin-polarised): 32 s on 16 vCPUs (AMD EPYC)."]}}